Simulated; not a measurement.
{"title": "Selective deposition: binding and first reactions of Ru(tmm)(CO)₃ [tricarbonyl(trimethylenemethane)ruthenium] on bare Rh(111)", "notation": "A star marks what is bound to the surface. tmm is trimethylenemethane and CO is carbonyl.", "series": [{"series": "Selective deposition: Ru(tmm)(CO)₃ [tricarbonyl(trimethylenemethane)ruthenium] on each surface", "what_changes": "the surface"}, {"series": "Selective deposition: each precursor on bare Rh(111)", "what_changes": "the precursor"}], "method": {"slab": "The slab was cut from the bulk crystal, with 4 atomic layers. The lowest 2 are held at the bulk's places. For this record DFT relaxed all but the 32 held atoms of the slab's 64 (Rh₆₄), in a periodic cell of 10.71 by 10.71 Å at 120° (0.99 nm²) that is 27.5 Å high.", "dft": "Plane-wave PAW DFT, with a cutoff of 540 eV (around which the plane waves fade out), a 3×3 mesh of k-points centred on Γ, Gaussian smearing of 0.2 eV and a dipole correction. Each gas is one molecule in a box, at the same cutoff. Structures were converged on r²SCAN+rVV10's own forces, to 0.03 eV/Å unless a doubt says otherwise, by our optimiser, in which a learned potential only chooses the next point. Each energy is then a single point with a search for lower electronic states, magnetic ones included. That search keeps the slab's magnetic order. The values in optB88-vdW, rev-vdW-DF2 and RPBE are such single points on r²SCAN+rVV10's structures, and not those methods' own minima or saddles. RPBE has no dispersion term, so can put a state that dispersion binds, as it does a large adsorbed molecule, far too high.", "search_for_poses": "Poses of the whole molecule were proposed by the learned potential PET-MAD-S 1.6.0 and another learned potential, from 240 starts and by brief heating. DFT relaxed 7 of the lowest. The bound state is the lowest that stayed whole, of those and of the reactions' own starts, and a lower one may exist.", "search_for_reactions": "The sorts of reaction were chosen by rule, from the molecule's groups and the face's sites. Each was searched with the potential PET-MAD (PET-MAD-S 1.6, learned from r²SCAN without spin), with D3(BJ) added, from many docked starts at a few sites of each kind and from the lowest poses, by climbing from half-made bonds and by driving them. DFT followed the likeliest paths of the likeliest sorts, going by their tops and by how firmly their products are held. A product is its own path's, and a lower one may lie at another site. A saddle has a negative curvature in DFT, and was followed down on both sides. No barrier was searched for between the gas, the bound state and a path's own start. A lower path, or another reaction altogether, may exist.", "warnings": "The optimiser's points go through the program's interface for dynamics, which can warn of a trajectory's energy whenever the search jumps to an unrelated structure. A real change of electronic state at a given structure shows against its single point, and is then listed as a doubt.", "states": "All of these are r²SCAN+rVV10's, unless a key names another method. An atom's number is its place in the cell, and a bonded neighbour is any atom within about 1.3 times the sum of the covalent radii, which at a saddle can be a mere contact. Energies count from the surface before the step, with any arriving gas far away. An imaginary wavenumber is from DFT's curvature along a direction that the optimiser's model gave, so its size is a lower limit. Atoms' moments are Hirshfeld's. Where a molecule has no bound empty level, its LUMO is a state of its box. A d band's centre is taken from 10 eV below the Fermi level to 5 eV above. The dipole is the whole cell's, and is positive where its positive end is on top. Lists of vibrations hold the other atoms still, and so can give a smaller imaginary one. Positions are those of the molecule and the atoms that hold it, with the vacuum along +z."}, "known_errors": ["This method's transition states missed our check against measurements: r²SCAN+rVV10 put 18 of 19, mostly of small molecules on silicon and metals, lower against the gas than experiments do, and was off by 0.38 eV on average (76% of their mean size, or 3.7 decades in a rate at 250 °C), and rev-vdW-DF2 by 0.30 eV (59%). A second check judged r²SCAN+rVV10's mean errors by pass marks that we fixed beforehand. Its measurements are mostly of small molecules, and its desorptions mostly of weakly bound ones, near 200 K. The 55 free-energy barriers to desorption from metals were 22% off, mostly too high, which passes, but is no better than guessing one value for all (rev-vdW-DF2 was 30% off, mostly too low, and misses). Without Au and Ag r²SCAN+rVV10's error is 32%, which would miss. The 31 on bare oxides and graphite were 18% off, which passes (rev-vdW-DF2 was 29% off, and misses). The 20 prefactors of desorption were 1.5 decades off, mostly too high, which only just passes, but is no better than guessing one value for all. The 16 free-energy barriers to a first reaction on metals were 26% off, mostly too low, which misses (rev-vdW-DF2 was 26% off, mostly too low, and misses). The 14 free-energy barriers to a layer's decomposition on metals were 51% off, mostly too high, which misses, and is no better than guessing one value for all (rev-vdW-DF2 was 50% off, and misses). The worst was four times too high, in a perfect layer that left its fragments no free site, and 3 more layers gave no value. The 10 chances that a precursor reacts at a collision were 4.2 decades off, too high in 8, which misses, and is no better than guessing one value for all (rev-vdW-DF2 was 4.0 decades off, too high in 8, and misses). About half of those references are our estimates from the dose that saturates a face, whereas the calculation is for its best site. The 12 chances that H₂ or CH₄ reacts at a collision with a metal were 1.6 decades off, too high in 12, which passes (rev-vdW-DF2 was 1.0 decades off, too high in 10, and passes). The 43 full layers' densities were 27% off, which misses. On metals the outcome was right for 42 of 43 molecules that react on heating, and 18 of 27 that leave whole, which misses. Another 5 of its slowest cases hadn't ended. No rate was checked for a precursor of Mo, Ru or Hf, on a native oxide, or for any precursor on a layer.", "In r²SCAN+rVV10, 39 bound states moved by 0.02 eV on average (1% of the binding), and by 0.2 eV at most. The tops of 34 fastest reactions moved by 0.11 eV (11% of the barrier): four were lower by 0.1 to 0.5 eV, and three were higher, the worst by 0.8 and 1.2 eV. Once a slower reaction's top fell by 0.5 eV, which made it the fastest. Both searches share their potentials and their rules for sites, so they can miss the same path.", "Outside the rates, energies are electronic ones, extrapolated to no smearing, with no zero-point, thermal or entropy terms and no spin–orbit coupling. They hold for this slab and coverage, and the slab's size wasn't varied for this case.", "The face is one ideal slab, without steps, defects or impurities other than any that its description names, and it carries one such molecule in each cell.", "These are calculated steps on ideal slabs, and no forecast of whether or where a film grows, even where the methods agree. A rule that we built on such steps called 22 of 50 published cases of selective deposition rightly (44%), where always saying “no selectivity” gets 25."], "doubts": ["Some of these results are doubtful; see the notes after them."], "binding": {"value": {"quantity": "adsorption energy, which is negative where it binds. With its sign turned it's the barrier to desorption, if none lies in the way of adsorption", "eV": {"r²SCAN+rVV10": -3.42, "optB88-vdW": -2.8, "rev-vdW-DF2": -2.85, "RPBE": -0.77}, "agreement": "The slab's 3 methods with dispersion agree on the sign, and span 0.62 eV, or 18% of r²SCAN+rVV10's value. RPBE, without dispersion, has the same sign as r²SCAN+rVV10."}, "relaxed_poses_above_the_lowest_in_r²SCAN+rVV10_eV": "0.00 (it reacted), 0.14 (it reacted), 0.57 (it reacted), 0.61, 0.61, 0.62, 0.74. These are the relaxations' own energies, before any search for a lower magnetic state.", "held_by": "3 bonds between its C and the face's Rh and 3 bonds between its Ru and the face's Rh", "shortest_distances_Å": {"its C to the face's Rh": 1.91, "its Ru to the face's Rh": 2.75}, "its_most_stretched_bond": "Ru–C, by 11%", "states": {"the surface alone": {"bonded_neighbours_Å": {"Rh50": "9 Rh at 2.66 to 2.68", "Rh62": "9 Rh at 2.66 to 2.68"}, "bader_charges_e": {"Rh50": -0.05, "Rh62": -0.05}, "moments_muB": {"cell": 0.5, "Rh50": -0.46, "Rh62": -0.46}, "work_function_eV": 5.22, "d_band_centres_from_the_fermi_level_eV": {"Rh50": -1.95, "Rh62": -1.95}, "cell's_moment_by_method_muB": {"r²SCAN+rVV10": 0.5, "rev-vdW-DF2": 0.0, "optB88-vdW": 0.0, "RPBE": 0.0}, "dipole_e_Å": 0.01}, "the free molecule": {"bonded_neighbours_Å": {"Ru65": "C78 1.91, C76 1.91, C80 1.91, C67 2.08, C66 2.24, C69 2.24, C68 2.24", "C76": "O77 1.14, Ru65 1.91", "C80": "O81 1.14, Ru65 1.91"}, "bader_charges_e": {"Ru65": 0.9, "C76": 1.01, "C80": 1.01}, "homo_lumo_gap_eV": {"r²SCAN+rVV10": 5.03}}, "the bound molecule": {"bonded_neighbours_Å": {"Rh50": "C80 1.92, 9 Rh at 2.68 to 2.80, Ru65 2.75", "Rh62": "C76 1.91, 9 Rh at 2.68 to 2.80, Ru65 2.75", "Ru65": "C67 2.09, C78 2.13, C80 2.13, C76 2.13, C66 2.24, C69 2.24, C68 2.24, Rh61 2.75, Rh62 2.75, Rh50 2.75", "C76": "O77 1.18, Rh62 1.91, Ru65 2.13", "C80": "O81 1.18, Rh50 1.92, Ru65 2.13"}, "bader_charges_e": {"Rh50": 0.03, "Rh62": 0.03, "Ru65": 0.71, "C76": 0.85, "C80": 0.85, "sum over the atoms from the gas": -0.37}, "moments_muB": {"cell": 1.37, "Rh50": -0.09, "Rh62": -0.09, "Ru65": 0.01, "C76": 0.0, "C80": 0.0}, "work_function_eV": 4.69, "dipole_e_Å": 0.29}}, "vibrations": {"method": "r²SCAN+rVV10, harmonic, with imaginary wavenumbers written as negative", "moving_atoms": "C7H6O3Ru", "zero_point_energy_less_the_reactants_eV": 0.02, "wavenumbers_per_cm": [3243, 3242, 3241, 3141, 3139, 3139, 1812, 1797, 1796, 1512, 1504, 1503, 1387, 1387, 1057, 1057, 1035, 977, 976, 970, 956, 867, 866, 838, 777, 565, 513, 513, 447, 446, 429, 429, 424, 407, 366, 345, 345, 308, 306, 245, 244, 243, 216, 169, 169, 153, 77, 77, 51, 50, 12]}, "positions_Å": "Rh50 -1.31 8.53 12.68; Rh61 -2.67 6.15 12.67; Rh62 -4.05 8.52 12.68; Ru65 -2.68 7.73 14.92; C66 -3.83 6.95 16.68; C67 -2.68 7.73 17.01; C68 -2.78 9.11 16.69; C69 -1.43 7.12 16.68; H70 -3.78 5.88 16.77; H71 -4.81 7.40 16.77; H72 -1.89 9.73 16.78; H73 -3.73 9.60 16.77; H74 -0.53 7.70 16.78; H75 -1.34 6.04 16.77; C76 -4.55 8.65 14.52; O77 -5.44 9.04 15.19; C78 -2.54 5.65 14.52; O79 -2.43 4.68 15.18; C80 -0.94 8.89 14.52; O81 -0.16 9.46 15.19"}, "notes_on_the_binding": ["In optB88-vdW the atoms' moments differ much from r²SCAN+rVV10's in the surface alone and the bound molecule.", "In rev-vdW-DF2 the atoms' moments differ much from r²SCAN+rVV10's in the surface alone and the bound molecule.", "In RPBE the atoms' moments differ much from r²SCAN+rVV10's in the surface alone and the bound molecule."], "reactions": [{"sort": "scission of one of its C–H bonds", "equation": "Ru(tmm)(CO)₃ → C₇H₅O₃Ru* + H*, by C–H scission", "reacting_bonds": {"where_the_path's_search_began": "at a C bonded to one C, two H and one Ru, with the molecule's H brought to a Rh atom bonded to nine Rh, and its C to a Rh atom bonded to nine Rh", "bonds_to_break": ["C66–H70"], "pairs_that_the_search_drew_together": ["H70–Rh64", "C66–Rh59"]}, "outcome": "One saddle was found on the path. The product has a lower form, which a learned potential found and DFT relaxed, and the way to it wasn't calculated. The reaction energy is that form's.", "doubts": ["Some of these results are doubtful; see the notes after them."], "values": [{"quantity": "energy of the highest saddle, from the reactants apart", "eV": {"r²SCAN+rVV10": -3.52, "optB88-vdW": -2.65, "rev-vdW-DF2": -2.87, "RPBE": -0.26}, "agreement": "The slab's 3 methods with dispersion agree on the sign, and span 0.87 eV, or 25% of r²SCAN+rVV10's value. RPBE, without dispersion, has the same sign as r²SCAN+rVV10."}, {"quantity": "largest rise to a saddle on the path itself", "definition": "The energy of the saddle less that of the path's start. It isn't that of the equation as written, since other bonds have changed too (in the path's start, Rh54–Ru65, Rh54–C78, Rh55–Ru65, Rh58–C78, Rh59–Ru65, Rh59–C78 and Ru65–O79 formed, and Ru65–C78 parted).", "eV": {"r²SCAN+rVV10": 0.27, "optB88-vdW": 0.32, "rev-vdW-DF2": 0.27, "RPBE": 0.3}, "agreement": "The slab's 3 methods with dispersion span 0.05 eV, or 19% of r²SCAN+rVV10's value."}, {"quantity": "reaction energy with all the products on the surface, from the reactants apart", "eV": {"r²SCAN+rVV10": -4.17, "optB88-vdW": -3.31, "rev-vdW-DF2": -3.52, "RPBE": -0.93}, "agreement": "The slab's 3 methods with dispersion agree on the sign, and span 0.86 eV, or 21% of r²SCAN+rVV10's value. RPBE, without dispersion, has the same sign as r²SCAN+rVV10."}], "notes": ["In optB88-vdW the atoms' moments differ much from r²SCAN+rVV10's in the surface before the step, the path's start, the saddle, the path's end and the settled product.", "In rev-vdW-DF2 the atoms' moments differ much from r²SCAN+rVV10's in the surface before the step, the path's start, the saddle, the path's end and the settled product.", "In RPBE the atoms' moments differ much from r²SCAN+rVV10's in the surface before the step, the path's start, the saddle, the path's end and the settled product."], "states": [{"state": "the path's start", "is": "a minimum", "energy_eV": -3.79, "lengths_Å": {"C66–H70": 1.14, "H70–Rh64": 1.89, "C66–Rh59": 2.19}, "bonded_neighbours_Å": {"Rh59": "C78 2.17, C66 2.19, 9 Rh at 2.65 to 2.93, Ru65 2.86", "Rh64": "H70 1.89, C66 2.36, 9 Rh at 2.65 to 2.72", "C66": "H71 1.09, H70 1.14, C67 1.44, Rh59 2.19, Rh64 2.36", "H70": "C66 1.14, Rh64 1.89"}, "bader_charges_e": {"Rh59": 0.09, "Rh64": 0.02, "C66": -0.18, "H70": 0.01, "sum over the atoms from the gas": -0.57}, "moments_muB": {"cell": 1.95, "Rh59": -0.09, "Rh64": -0.2, "C66": 0.0, "H70": 0.0}, "work_function_eV": 4.98, "dipole_e_Å": 0.13, "other_bonds_since_the_reactants": "Rh54–Ru65, Rh54–C78, Rh55–Ru65, Rh55–C80, Rh58–C78, Rh59–Ru65, Rh59–C78, Rh60–C69 and 2 more formed, and Ru65–C66, Ru65–C67, Ru65–C69 and Ru65–C78 parted"}, {"state": "the saddle", "is": "a saddle", "energy_eV": -3.52, "lengths_Å": {"C66–H70": 1.59, "H70–Rh64": 1.6, "C66–Rh59": 2.13}, "imaginary_wavenumber_per_cm": 786, "bonded_neighbours_Å": {"Rh59": "C66 2.13, C78 2.19, 9 Rh at 2.66 to 2.88, Ru65 2.83", "Rh64": "H70 1.60, C66 2.06, 9 Rh at 2.66 to 2.78", "C66": "H71 1.09, C67 1.44, Rh64 2.06, Rh59 2.13", "H70": "Rh64 1.60"}, "bader_charges_e": {"Rh59": 0.09, "Rh64": 0.05, "C66": -0.22, "H70": 0.01, "sum over the atoms from the gas": -0.59}, "moments_muB": {"cell": 2.06, "Rh59": -0.06, "Rh64": -0.07, "C66": 0.0, "H70": 0.0}, "work_function_eV": 5.02, "dipole_e_Å": 0.11, "other_bonds_since_the_reactants": "Rh54–Ru65, Rh54–C78, Rh55–Ru65, Rh55–C80, Rh58–C78, Rh59–Ru65, Rh59–C78, Rh60–C69 and 1 more formed, and Ru65–C66, Ru65–C67, Ru65–C69 and Ru65–C78 parted"}, {"state": "the path's end", "is": "a minimum", "energy_eV": -4.01, "lengths_Å": {"C66–H70": 2.74, "H70–Rh64": 1.8, "C66–Rh59": 2.09}, "bonded_neighbours_Å": {"Rh59": "C66 2.09, C78 2.21, 9 Rh at 2.62 to 2.87, Ru65 2.82", "Rh64": "H70 1.80, C66 2.01, 9 Rh at 2.62 to 2.78", "C66": "H71 1.09, C67 1.44, Rh64 2.01, Rh59 2.09", "H70": "Rh64 1.80, Rh49 1.84, Rh52 1.88"}, "bader_charges_e": {"Rh59": 0.08, "Rh64": 0.13, "C66": -0.22, "H70": -0.15, "sum over the atoms from the gas": -0.79}, "moments_muB": {"cell": 2.25, "Rh59": -0.05, "Rh64": -0.1, "C66": 0.01, "H70": 0.0}, "work_function_eV": 5.07, "dipole_e_Å": 0.08, "other_bonds_since_the_reactants": "Rh49–H70, Rh52–H70, Rh54–Ru65, Rh54–C78, Rh55–Ru65, Rh55–C80, Rh58–C78, Rh59–Ru65 and 4 more formed, and Ru65–C66, Ru65–C67, Ru65–C69 and Ru65–C78 parted"}, {"state": "the settled product", "bonded_neighbours_Å": {"Rh59": "C66 2.08, C67 2.45, 9 Rh at 2.66 to 2.82, Ru65 2.91", "Rh64": "H70 1.82, C66 2.01, 9 Rh at 2.66 to 2.77", "C66": "H71 1.10, C67 1.44, Rh64 2.01, Rh59 2.08", "H70": "Rh49 1.81, Rh64 1.82, Rh61 1.89"}, "bader_charges_e": {"Rh59": 0.03, "Rh64": 0.15, "C66": -0.26, "H70": -0.18}, "moments_muB": {"cell": 1.98, "Rh59": -0.06, "Rh64": -0.11, "C66": 0.0, "H70": 0.0}, "work_function_eV": 5.18, "dipole_e_Å": 0.03}], "vibrations_at_its_top": {"method": "r²SCAN+rVV10, harmonic, with imaginary wavenumbers written as negative", "moving_atoms": "C7H6O3RhRu", "zero_point_energy_less_the_reactants_eV": -0.21, "wavenumbers_per_cm": [3167, 3119, 3080, 3059, 2935, 2022, 1953, 1736, 1519, 1466, 1435, 1329, 1297, 1155, 1054, 1035, 1013, 950, 926, 870, 791, 696, 653, 616, 569, 536, 526, 517, 497, 490, 475, 463, 427, 426, 379, 366, 346, 335, 310, 275, 215, 182, 172, 165, 157, 152, 133, 127, 97, 94, 67, 53, 42, -787]}, "positions_Å": {"the saddle": "Rh54 6.69 -0.79 12.58; Rh55 5.27 1.58 12.55; Rh58 9.43 -0.79 12.56; Rh59 8.04 1.58 12.79; Rh60 6.67 3.92 12.57; Rh64 9.41 3.86 12.66; Ru65 6.24 0.75 14.82; C66 8.90 2.78 14.33; C67 7.66 3.08 15.02; C68 7.17 2.22 16.08; C69 6.93 4.27 14.63; H70 9.71 4.14 14.20; H71 9.63 2.21 14.90; H72 6.45 2.70 16.74; H73 7.93 1.65 16.60; H74 6.00 4.44 15.16; H75 7.58 5.17 14.68; C76 5.18 -0.07 16.08; O77 4.47 -0.59 16.83; C78 8.17 -0.28 13.94; O79 8.12 -0.35 15.17; C80 4.83 2.01 14.52; O81 4.07 2.82 14.94", "the settled product": "Rh49 10.71 6.17 12.52; Rh53 8.04 -3.10 12.63; Rh54 6.70 -0.80 12.47; Rh55 5.30 1.55 12.58; Rh58 9.41 -0.79 12.57; Rh59 8.01 1.56 12.70; Rh60 6.66 3.88 12.59; Rh61 8.02 6.21 12.51; Rh64 9.41 3.82 12.62; Ru65 6.32 0.36 14.74; C66 9.08 2.57 14.16; C67 7.84 2.65 14.89; C68 7.49 1.69 15.93; C69 6.98 3.83 14.65; H70 9.40 5.41 13.52; H71 9.91 2.06 14.68; H72 6.90 2.11 16.74; H73 8.32 1.07 16.28; H74 6.04 3.81 15.20; H75 7.53 4.75 14.85; C76 5.36 -0.45 16.11; O77 4.70 -0.97 16.90; C78 8.04 -1.51 13.89; O79 7.94 -1.24 15.08; C80 4.90 1.64 14.64; O81 4.07 2.29 15.18"}, "notes_on_the_results": {"doubts": ["In its product's settled form a further bond (Ru–C) is 40% longer than in the gas, and so has all but parted.", "By the path's start, Rh54–Ru65, Rh54–C78, Rh55–Ru65, Rh58–C78, Rh59–Ru65, Rh59–C78 and Ru65–O79 formed, and Ru65–C78 parted too. The energies include that."]}}], "other_sorts_that_were_searched": [{"sort": "scission of its Ru–CO bond", "equation": "Ru(tmm)(CO)₃ → Ru(tmm)(CO)₂* + CO*", "outcome": "Its path starts from a molecule that has already opened or lost a ligand, so it gives no barrier for the whole molecule."}, {"sort": "scission of its Ru–tmm bond", "equation": "Ru(tmm)(CO)₃ → Ru(CO)₃* + tmm*", "outcome": "The potential ranked it behind those above, so DFT didn't follow it."}, {"sort": "a reaction in which its Ru–C bond parts", "equation": "Ru(tmm)(CO)₃ → RuC₆H₆O₂* + CO*", "outcome": "A proposed pose had this reaction, but DFT found no way to it from the gas."}], "rates": {"about": "Rates are by transition-state theory, from each named method's energies on r²SCAN+rVV10's structures, with a value for each temperature. The spread is the range of the methods' logarithms. rev-vdW-DF2 and optB88-vdW are close kin, so their agreement shows little. Gases are ideal, with their translation, rigid rotation, symmetry number and spin. Calculated vibrations are r²SCAN+rVV10's harmonic ones, of the whole molecule and of the surface's light atoms that it engages. A small imaginary one counts as real, and any under 50 cm⁻¹ is raised to that. Every site is taken to cover 0.2 nm², to match the calculated one, to ignore its neighbours and to trap each molecule that strikes it while it's empty. Desorption follows from that by detailed balance. “At once” marks a constant over kT/h, about 10¹³ s⁻¹, where this theory fails and no spread is given. A reaction's rate is how fast an unreacted site is converted for good, if that were its only reaction. A product can fall back until its by-product leaves, or until a further step uses it up, which is assumed to take a second. Only the time that a site spends unreacted is counted, so a rate can exceed that step's. An H atom that splits off an arriving molecule on a metal is assumed not to return. The rate includes the wait for a molecule, so it can't exceed the collisions, and methods that all reach that limit may still differ on the barrier. Tunnelling, other conformers and a weakly bound molecule's free gliding are left out, so the spread isn't the whole error. These are single steps on an ideal face, and not rates of growth.", "celsius": [150, 250, 350, 450], "gas_pressure_Pa": 10, "log10_collisions_with_a_site_per_second": [4.2, 4.2, 4.1, 4.1], "the_whole_molecule": {"vibrations": "calculated", "entropy_of_adsorption_J_per_mol_K_at_250_C_and_1_bar": -217, "desorption": {"log10_prefactor_per_second_at_250_C": 19.3, "arrhenius_activation_energy_eV_at_250_C": {"r²SCAN+rVV10": 3.33, "rev-vdW-DF2": 2.77, "optB88-vdW": 2.72}, "log10_rate_constant_per_second": {"r²SCAN+rVV10": [-20.4, -12.8, -7.7, -4.0], "rev-vdW-DF2": [-13.7, -7.4, -3.1, 0.0], "optB88-vdW": [-13.1, -6.9, -2.7, 0.3], "spread": [7.3, 5.9, 5.0, 4.3]}}, "log10_share_of_sites_taken_if_it_did_not_react": {"r²SCAN+rVV10": [0.0, 0.0, 0.0, 0.0], "rev-vdW-DF2": [0.0, 0.0, 0.0, 0.0], "optB88-vdW": [0.0, 0.0, 0.0, 0.0], "spread": [0.0, 0.0, 0.0, 0.0]}}, "reactions": [{"equation": "Ru(tmm)(CO)₃ → C₇H₅O₃Ru* + H*, by C–H scission", "vibrations": "calculated", "over_its_transition_state_from_the_bound_molecule": {"log10_rate_constant_per_second": {"r²SCAN+rVV10": ["at once", "at once", "at once", "at once"], "rev-vdW-DF2": ["at once", "at once", "at once", "at once"], "optB88-vdW": ["at once", "at once", "at once", "at once"]}}, "log10_reverse_rate_constant_per_second": {"r²SCAN+rVV10": [5.0, 6.5, 7.6, 8.3], "rev-vdW-DF2": [4.9, 6.5, 7.5, 8.3], "optB88-vdW": [4.8, 6.4, 7.5, 8.3], "spread": [0.2, 0.1, 0.1, 0.0]}, "log10_chance_that_a_colliding_molecule_reacts_before_it_leaves": {"r²SCAN+rVV10": [0.0, 0.0, 0.0, 0.0], "rev-vdW-DF2": [0.0, 0.0, 0.0, 0.0], "optB88-vdW": [0.0, 0.0, 0.0, 0.0], "spread": [0.0, 0.0, 0.0, 0.0]}, "log10_rate_per_site_per_second": {"r²SCAN+rVV10": [4.2, 4.2, 4.1, 4.1], "rev-vdW-DF2": [4.2, 4.2, 4.1, 4.1], "optB88-vdW": [4.2, 4.2, 4.1, 4.1], "spread": [0.0, 0.0, 0.0, 0.0]}}]}, "notes_on_the_results": {"doubts": ["In r²SCAN+rVV10 this slab is slightly lower with weak magnetic moments, which are probably an artefact of the functional.", "One of its paths starts from a minimum at about -3.8 eV in r²SCAN+rVV10, which lies below the bound molecule but wasn't counted as whole. A molecule that settles there is held more firmly, and may face higher barriers, than is given.", "No result was reached for scission of its Ru–CO bond, which might be fast."]}, "run_times": ["placing of the adsorbate's starts, by geometry alone: 3 s on 4 vCPUs (AMD EPYC).", "relaxations with a learned potential, and not DFT, 2 runs (81 atoms): 2 to 25 s each on one shared H100.", "anneals by molecular dynamics, and relaxations with a learned potential, and not DFT, 5 runs (81 atoms): 19 to 76 s each on one shared H100.", "search for poses with the learned potential PET-MAD-S 1.6.0 and D3 (81 atoms): 903 s on 16 vCPUs (AMD EPYC).", "r²SCAN+rVV10 relaxation, with the learned potential PET-MAD choosing the steps (64 atoms): 139 s on 16 vCPUs (Intel Xeon).", "r²SCAN+rVV10 single point, with a search for lower electronic states (64 atoms): 3,830 s on 16 vCPUs (Intel Xeon).", "r²SCAN+rVV10 relaxation, with the learned potential PET-MAD choosing the steps, 13 runs (64 to 81 atoms): 266 to 1,766 s each on 32 vCPUs (AMD EPYC, Intel Xeon).", "r²SCAN+rVV10 single point, with a search for lower electronic states, 19 runs (64 to 81 atoms): 312 to 1,152 s each on 32 vCPUs (AMD EPYC, Intel Xeon).", "r²SCAN+rVV10 relaxation of a molecule in the DFT code, with the learned potential PET-MAD choosing the steps (17 atoms): 42 s on 8 vCPUs (AMD EPYC).", "r²SCAN+rVV10 single point of a molecule in the DFT code, with a search for lower electronic states (17 atoms): 45 s on 8 vCPUs (AMD EPYC).", "search for the step's paths with the learned potential PET-MAD and D3(BJ), 3 runs (81 atoms): 2,558 to 7,511 s each on 16 vCPUs (AMD EPYC, Intel Xeon).", "r²SCAN+rVV10 search for saddles and their ends in the DFT code, with the learned potential PET-MAD choosing the steps, 4 runs (81 atoms): 1,681 to 46,714 s each on 32 vCPUs (AMD EPYC, Intel Xeon).", "rev-vdW-DF2 single point, with a search for lower electronic states, 5 runs (64 to 81 atoms): 144 to 394 s each on 32 vCPUs (AMD EPYC, Intel Xeon).", "optB88-vdW single point, with a search for lower electronic states, 5 runs (64 to 81 atoms): 218 to 457 s each on 32 vCPUs (Intel Xeon).", "RPBE single point, with a search for lower electronic states, 5 runs (64 to 81 atoms): 175 to 349 s each on 32 vCPUs (AMD EPYC, Intel Xeon).", "rev-vdW-DF2 single point of a molecule in the DFT code, with a search for lower electronic states (17 atoms): 36 s on 8 vCPUs (AMD EPYC).", "optB88-vdW single point of a molecule in the DFT code, with a search for lower electronic states (17 atoms): 38 s on 8 vCPUs (AMD EPYC).", "RPBE single point of a molecule in the DFT code, with a search for lower electronic states (17 atoms): 17 s on 8 vCPUs (AMD EPYC).", "rev-vdW-DF2 single points on 4 structures in the DFT code, with a search for lower electronic states (81 atoms): 1,399 s on 32 vCPUs (Intel Xeon).", "optB88-vdW single points on 4 structures in the DFT code, with a search for lower electronic states (81 atoms): 662 s on 32 vCPUs (AMD EPYC).", "RPBE single points on 4 structures in the DFT code, with a search for lower electronic states (81 atoms): 903 s on 32 vCPUs (Intel Xeon).", "rev-vdW-DF2 single points on 3 structures in the DFT code, with a search for lower electronic states, 2 runs (81 atoms): 1,015 to 1,473 s each on 32 vCPUs (AMD EPYC, Intel Xeon).", "optB88-vdW single points on 3 structures in the DFT code, with a search for lower electronic states, 2 runs (81 atoms): 557 to 1,764 s each on 32 vCPUs (AMD EPYC).", "RPBE single points on 3 structures in the DFT code, with a search for lower electronic states, 2 runs (81 atoms): 615 to 663 s each on 32 vCPUs (AMD EPYC, Intel Xeon).", "r²SCAN+rVV10 force constants by finite differences in the DFT code, 7 runs (64 to 81 atoms): 741 to 5,374 s each on 32 vCPUs (AMD EPYC, Intel Xeon).", "r²SCAN+rVV10 force constants by finite differences in the DFT code (17 atoms): 810 s on 8 vCPUs (AMD EPYC)."]}